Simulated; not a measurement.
{"subject": "Segregation of Zn in place of Mo to the (112)[1-10] symmetric tilt boundary of MoSi2 (C11b)", "series": ["Guests in place of Mo at the (112)[1-10] symmetric tilt boundary of MoSi2 (C11b), in which the guest changes", "Zn in place of Mo at the grain boundaries of MoSi2 (C11b), in which the boundary changes"], "method": "Plane-wave PAW r²SCAN, at a cutoff of 450 eV, with no spin–orbit coupling, zero-point energy or entropy. The periodic cell has 168 sites and one guest for every 0.82 nm² of the boundary, 9.1 Å from its images. Its size is fixed, and its second boundary, whose atoms are held, is 14.1 Å away. The learned potential PET-MAD proposed forms at the boundary from 24 starts. r²SCAN relaxed 2 of those forms, mostly the likeliest to be lowest. The perfect crystal, in a cell of 81 sites, was searched likewise. Throughout, the perfect crystal included, the guest replaces one Mo atom. It may prefer another sort of site, which isn't compared here. A guest beside a vacancy wasn't tried, and a large one may lie lower there. Relaxations ran to 0.015 eV/Å, looser than the program's default, on 5 k-points with a Gaussian smearing of 0.25 eV. Each energy is a single point on 24 k-points, at a smearing of 0.15 eV, with a search for lower electronic states, extrapolated to no smearing. In those the program solves a few k-points and interpolates to the rest, which isn't its default, and the search's trials take a coarser mesh. The other cells' meshes are about as dense. The other methods are such single points on r²SCAN's lowest structures, scaled to their own volume of MoSi2: PBEsol (300 eV, lengths × 0.9978) and RPBE (300 eV, lengths × 1.0101). Neighbours are an element's atoms up to 1.25 times as far as its nearest. A Bader charge is left out where the program warned that the basins are ill-defined. A segregation energy is a form's energy less that of the guest's lowest form in the perfect crystal, so a negative one means that the boundary binds it. The perfect crystal's lowest form was also relaxed in r²SCAN in a cell of 432 sites. That changes its lowest energy by -0.23 eV in r²SCAN, -0.19 eV in PBEsol and -0.19 eV in RPBE, and the segregation energies count from there. Whether the guest would dissolve or precipitate isn't tested.", "known_errors": "In our tests on 6 cases in conducting compounds, twice the area moved the lowest segregation energy by 0.03 eV on average (3% of the mean size, and at most 0.05 eV), and the change in the work of separation by 0.02 eV on average (2% of the mean size, and at most 0.03 eV). Harder searches on other potentials found a form over 0.05 eV lower, in the bulk or at the boundary, in 1 of 20 random cases, and on the faces in 1 of 20. The wider cells were of NiAl, RuAl and TiN, the searches were in those, ZrN and TaN, and neither had a silicide or an antisite. In MoSi2 and WSi2 a defect's energy can converge slowly with the cell's size. So a weak binding's sign may differ at a lower coverage. ", "lab_check": "Too few measurements could be compared to pass or fail our segregation energies in conducting compounds. Against the only one, a loosely measured free energy in NiAl, r²SCAN bound the guest too strongly, by 438% of the measured size.", "clean_boundary": {"method": "r²SCAN", "crystal": "C11b", "disorientation_deg": 60.05, "energy_J_m2": 1.623, "excess_volume_A": 0.39, "work_of_separation_J_m2": 3.45, "roomiest_hole_radius_A": 2.3, "roomiest_hole_radius_in_the_bulk_A": 1.73, "repeat_in_coincidence_cells": 1, "found_by": "A search of 1,605 trials on interatomic potentials, ranked by the learned PET-MAD, varied the grains' slide, the boundary's number of atoms and its repeat, at the crystal's composition. r²SCAN relaxed the lowest candidates, and this is the lowest of those that ended soundly, or the simplest that ties with it."}, "in_the_perfect_crystal": [{"form": "in place of Mo", "r²SCAN": {"site_without_the_guest": {"neighbours": "10 Si at a mean 2.60 Å and 4 Mo at a mean 3.20 Å", "Voronoi_volume_A3": 13.3}, "guest_to_neighbours_A": {"Si": [2.66, 2.66, 2.67, 2.67, 2.67, 2.67, 2.67, 2.67, 2.67, 2.67], "Mo": [3.21, 3.22, 3.22, 3.22]}, "guest_Voronoi_volume_A3": 14.2, "largest_move_of_the_host_A": 0.07, "guest_Bader_charge_e": 0.31}}], "at_the_boundary": [{"form": "in place of Mo, on the plane (the roomiest site)", "such_places_per_nm2": 4.89, "r²SCAN": {"site_without_the_guest": {"neighbours": "10 Si at a mean 2.69 Å and 4 Mo at a mean 3.37 Å", "Voronoi_volume_A3": 15.6}, "guest_off_that_site_A": 0.54, "guest_to_neighbours_A": {"Si": [2.53, 2.53, 2.56, 2.56, 2.84, 2.84, 2.92, 2.92], "Mo": [3.02, 3.02, 3.72, 3.72]}, "guest_Voronoi_volume_A3": 16.6, "largest_move_of_the_host_A": 0.16, "segregation_energy_eV": -0.85}}, {"form": "off its site, 0.6 Å from the plane, with one Mo site (the tightest) left empty 1.6 Å away", "such_places_per_nm2": 9.78, "r²SCAN": {"site_without_the_guest": {"neighbours": "9 Si at a mean 2.59 Å and 4 Mo at a mean 3.27 Å", "Voronoi_volume_A3": 14.5}, "guest_off_that_site_A": 1.65, "guest_to_neighbours_A": {"Si": [2.36, 2.42, 2.63, 2.63, 2.77, 2.86], "Mo": [2.71, 2.71, 2.72]}, "guest_Voronoi_volume_A3": 15.3, "largest_move_of_the_host_A": 0.11, "guest_Bader_charge_e": 0.19, "segregation_energy_eV": -0.58}}], "lowest_form": {"segregation_energy_eV": {"r²SCAN": -0.85, "PBEsol": -0.79, "RPBE": -0.84}, "agreement": "The methods agree on the sign. In r²SCAN, PBEsol and RPBE the boundary binds the guest. They span 0.06 eV, or 7% of the largest."}, "cohesion": {"method": "The cell is parted at the weakest cut that was found for the clean boundary (others may be as weak) by 13 Å of vacuum, with a dipole correction, and relaxed. The change in the work of separation is the guest's energy on the faces less that in its lowest form at the boundary (Rice and Wang's measure), so a positive one strengthens it and a negative one embrittles it. This is ideal brittle parting, with no plasticity, and it matters only as far as the guest gathers there. r²SCAN relaxed 1 of the potential's forms on the faces.", "lab_check": "Too few measurements could be compared to pass or fail our changes to cohesion in conducting compounds. r²SCAN had the right sign for 0 of 2 guests that mechanical tests find to strengthen NiAl's boundaries, or for 2 of 2 with the guest left where the cut finds it. No other compound was checked.", "with_the_guest_in_its_lowest_form_on_or_just_under_either_face": {"form": "in place of Mo, 0.8 Å beneath the outermost plane of a face that ends in Si, though open to the vacuum", "r²SCAN": {"site_without_the_guest": {"neighbours": "7 Si at a mean 2.55 Å and 2 Mo at a mean 3.15 Å"}, "guest_to_neighbours_A": {"Si": [2.5, 2.5, 2.58, 2.62, 2.68, 2.68, 2.72], "Mo": [3.13, 3.13]}, "largest_move_of_the_host_A": 0.21, "guest_Bader_charge_e": 0.19, "change_in_work_function_eV": 0.05, "segregation_energy_eV": -3.22}, "change_in_work_of_separation_eV_per_guest": {"r²SCAN": -2.37, "PBEsol": -2.31, "RPBE": -2.09}, "at_this_coverage": {"r²SCAN": {"J_m2": -0.46, "percent_of_the_clean_work": -13.5}}, "agreement": "The methods agree on the sign. In r²SCAN, PBEsol and RPBE it lowers the work of separation of the boundary. They span 0.28 eV, or 12% of the largest."}, "with_the_guest_left_where_that_cut_finds_it": "the same form"}, "structure": {"about": "The lowest form at the boundary, relaxed in r²SCAN, in Å, from the guest outwards. The boundary is normal to z.", "cell": [[9.056, 0.0, 0.0], [4.528, 9.035, 0.0], [0.0, 0.0, 28.2]], "atoms": "Zn 0.00 0.00 0.00; Si 0.51 -2.03 1.43; Si 0.51 -2.03 -1.43; Si -1.93 1.26 1.13; Si -1.93 1.26 -1.13; Si 0.51 0.17 2.79; Si 0.51 0.17 -2.79; Si 0.48 2.51 1.40; Si 0.48 2.51 -1.40; Mo -1.79 -0.96 2.24; Mo -1.79 -0.96 -2.24; Si 2.71 1.21 -1.12; Si 2.71 1.21 1.12; Mo 2.78 -0.98 -2.27; Mo 2.78 -0.98 2.27; Si -1.77 -3.28 1.13; Si -1.77 -3.28 -1.13; Mo -4.09 0.18 0.00; Si -1.78 1.29 3.56; Si -1.78 1.29 -3.56; Mo 0.48 -4.31 0.00; Si 2.74 -3.27 1.13; Si 2.74 -3.27 -1.13; Mo -1.79 3.55 2.22; Mo -1.79 3.55 -2.22; Mo 0.49 -2.09 -4.11; Mo 0.49 -2.09 4.11; Si 2.77 1.29 3.57; Si 2.77 1.29 -3.57; Si -4.05 -2.02 1.35; Si -4.05 -2.02 -1.35; Mo 0.49 2.42 4.11; Mo 0.49 2.42 -4.11; Si -4.04 0.18 2.76; Si -4.04 0.18 -2.76; Mo 2.75 3.55 2.22; Mo 2.75 3.55 -2.22; Si -1.78 -3.23 3.56; Si -1.78 -3.23 -3.56; Si -1.77 -0.97 4.76; Si -1.77 -0.97 -4.76; Si 0.48 -4.35 -2.76; Si 0.48 -4.35 2.76; Si 0.49 0.18 5.43; Si 0.49 0.18 -5.43; Si 2.75 -3.23 3.56; Si 2.76 -3.23 -3.56; Si 2.76 -0.97 4.78; Si 2.76 -0.97 -4.78; Si 4.96 2.51 1.35; Si 4.96 2.51 -1.35; Mo -4.05 -4.33 0.00; Mo -4.03 -2.09 -4.11; Mo -4.03 -2.09 4.11; Si -1.78 3.55 4.76; Si -1.78 3.55 -4.76; Mo -1.77 1.30 6.10; Mo -1.77 1.30 -6.10; Si -4.05 -4.35 -2.74; Si -4.05 -4.35 2.74; Si 2.75 3.55 4.76; Si 2.75 3.55 -4.76; Si -4.04 0.18 5.42; Si -4.04 0.18 -5.42; Mo 2.75 1.30 6.11; Mo 2.75 1.30 -6.11; Mo 5.02 2.44 4.11; Mo 5.02 2.44 -4.12; Si 0.49 -4.33 5.42; Si 0.49 -4.33 -5.42; Si 0.49 -2.10 6.72; Si 0.49 -2.10 -6.72; Mo -1.77 -3.22 6.10; Mo -1.77 -3.22 -6.10; Si 0.49 2.42 6.72; Si 0.49 2.42 -6.72; Mo 2.75 -3.22 6.10; Mo 2.75 -3.22 -6.10; Si -1.77 -0.95 7.41; Si -1.77 -0.95 -7.41; Si 2.75 -0.95 7.41; Si 2.75 -0.95 -7.41; Si -4.04 -4.34 5.42; Si -4.04 -4.34 -5.42; Mo 0.49 0.17 8.02; Mo 0.49 0.17 -8.02; Si -4.04 -2.10 -6.71; Si -4.04 -2.10 6.71; Si -1.77 3.57 7.41; Si -1.77 3.57 -7.41; Si 2.75 3.57 7.41; Si 2.75 3.57 -7.41; Si 5.02 2.42 6.72; Si 5.02 2.42 -6.72; Si -1.77 1.29 8.70; Si -1.77 1.29 -8.70; Mo -4.04 0.17 8.02; Mo -4.04 0.17 -8.02; Mo 0.49 -4.35 8.02; Mo 0.49 -4.35 -8.02; Si 2.76 1.29 8.70; Si 2.76 1.29 -8.70; Si -1.77 -3.23 8.70; Si -1.77 -3.23 -8.70; Si 0.49 -2.08 9.37; Si 0.49 -2.08 -9.37; Si 2.75 -3.23 8.70; Si 2.75 -3.23 -8.70; Si 0.49 2.44 9.37; Si 0.49 2.44 -9.37; Mo -4.04 -4.35 8.02; Mo -4.04 -4.35 -8.02; Mo -1.77 -0.96 10.02; Mo -1.77 -0.96 -10.02; Si -4.04 -2.08 9.36; Si -4.04 -2.08 -9.37; Mo 2.75 -0.96 10.02; Mo 2.75 -0.96 -10.02; Si 0.49 0.17 10.55; Si 0.49 0.17 -10.55; Mo -1.77 3.55 10.02; Mo -1.77 3.55 -10.02; Si 5.02 2.44 9.37; Si 5.02 2.44 -9.37; Mo 2.75 3.56 10.02; Mo 2.75 3.56 -10.02; Si -4.04 0.17 10.55; Si -4.04 0.17 -10.55; Si 0.49 -4.34 10.55; Si 0.49 -4.34 -10.55; Si -1.77 1.29 11.36; Si -1.77 1.29 -11.36; Si 2.76 1.29 11.36; Si 2.76 1.29 -11.36; Si -1.77 -3.22 11.36; Si -1.77 -3.22 -11.36; Mo 0.49 -2.09 11.90; Mo 0.49 -2.09 -11.90; Si -4.04 -4.34 10.55; Si -4.04 -4.34 -10.55; Si 2.76 -3.22 11.36; Si 2.76 -3.22 -11.36; Mo 0.49 2.43 11.90; Mo 0.49 2.43 -11.90; Mo -4.04 -2.09 11.90; Mo -4.04 -2.09 -11.90; Si -1.77 -1.05 12.76; Si -1.77 -1.05 -12.76; Si 0.49 0.23 12.97; Si 0.49 0.23 -12.97; Si 2.76 -1.05 12.76; Si 2.76 -1.05 -12.76; Mo 5.02 2.43 11.90; Mo 5.02 2.43 -11.90; Si -1.77 3.47 12.76; Si -1.77 3.47 -12.76; Si 2.76 3.47 12.76; Si 2.76 3.47 -12.76; Si -4.04 0.23 12.97; Si -4.04 0.23 -12.97; Si 0.49 -4.28 12.97; Si 0.49 -4.28 -12.97; Si -4.04 -4.28 12.97; Si -4.04 -4.28 -12.97; Mo -1.77 1.25 14.10; Mo 2.76 1.25 14.10; Mo -1.77 -3.27 14.10; Mo 2.76 -3.27 14.10"}, "run_times": ["relaxations with the learned potential PET-MAD, which propose the guest's sites, 3 runs (81 to 168 atoms): 75 to 116 s each on 16 vCPUs (AMD EPYC, Intel Xeon).", "r²SCAN relaxation, 10 runs (81 to 168 atoms): 65 to 778 s each on 8 vCPUs (AMD EPYC, Intel Xeon).", "r²SCAN single point, with a search for lower electronic states, in the DFT code, 4 runs (81 atoms): 224 to 336 s each on 8 vCPUs (AMD EPYC).", "PBEsol stresses of the perfect crystal, for its lattice, in the DFT code (3 atoms): 20 s on 16 vCPUs (AMD EPYC).", "PBEsol single point, with a search for lower electronic states, in the DFT code, 4 runs (81 atoms): 78 to 144 s each on 8 vCPUs (AMD EPYC, Intel Xeon).", "RPBE stresses of the perfect crystal, for its lattice, in the DFT code (3 atoms): 19 s on 16 vCPUs (AMD EPYC).", "RPBE single point, with a search for lower electronic states, in the DFT code, 4 runs (81 atoms): 69 to 131 s each on 8 vCPUs (AMD EPYC).", "r²SCAN single point, with a search for lower electronic states, in the DFT code, 4 runs (168 atoms): 40 to 54 s each on one H200.", "PBEsol single point, with a search for lower electronic states, in the DFT code, 4 runs (168 atoms): 18 to 33 s each on one H200.", "RPBE single point, with a search for lower electronic states, in the DFT code, 3 runs (168 atoms): 22 to 31 s each on one H200.", "RPBE single point, with a search for lower electronic states, in the DFT code, 3 runs (168 to 432 atoms): 23 to 32 s each on one H100.", "r²SCAN single point, with a search for lower electronic states, in the DFT code, 3 runs (168 to 432 atoms): 58 to 69 s each on one H100.", "rev-vdW-DF2 stresses of the perfect crystal, for its lattice, in the DFT code (3 atoms): 36 s on 16 vCPUs (Intel Xeon).", "rev-vdW-DF2 single point, with a search for lower electronic states, in the DFT code, 2 runs (81 atoms): 112 to 156 s each on 8 vCPUs (AMD EPYC).", "r²SCAN relaxation (432 atoms): 20 s on one H100.", "PBEsol single point, with a search for lower electronic states, in the DFT code, 2 runs (432 atoms): 35 s each on one H100.", "rev-vdW-DF2 single point, with a search for lower electronic states, in the DFT code, 2 runs (432 atoms): 33 to 34 s each on one H100."]}